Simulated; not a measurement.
{"formula": "Bi", "space_group": "C2/m", "property": "Bader charges", "method": {"name": "r²SCAN+rVV10, with Bader's analysis of the density", "program": "our DFT code", "known_error": "In our tests on over 100 crystals, our DFT code's and VASP's mean charges of an element differed by 0.01 e in the median, and by about 0.3 e at most, in perchlorates, where our DFT code's match a calculation with all the electrons."}, "notes": ["A Bader charge is not an oxidation state: in a salt it's usually smaller, and in an alloy it also counts how the atoms share the space.", "Our own script averages the atoms' charges, and gives any maximum of the density on a bond between two like atoms of a non-metal or metalloid to those atoms.", "Electrons between the atoms, as in an electride, count as an atom's unless the density has a maximum there.", "The values leave out spin–orbit coupling."], "caution": "The crystal's structure or ground state is in some doubt; see the notes after the results.", "structure": {"cell": {"a": 6.79, "b": 6.233, "c": 3.318, "beta": 109.23}, "sites": [["Bi", "4i", 0.2411, 0, 0.1223]], "relaxed_in": "r²SCAN+rVV10", "starting_structure": "a calculated one from the Materials Project"}, "values": {"mean_charges_e": {"Bi": 0.0}, "mean_basin_volumes_Å3": {"Bi": 33.1}}, "ground_state": {"method": "r²SCAN+rVV10", "program": "our DFT code", "energy_above_hull_meV_per_atom": 66, "magnetic_order": "none"}, "notes_on_the_results": {"notes": ["The remaining notes are on the crystal's structure and ground state.", "Started from a learned potential's guess instead, DFT relaxes the crystal into another form, with space group Pm-3m and 33.80 Å³ per atom, which is 13 meV per atom lower.", "Another structure of this formula, a measured one (COD 9009658) in space group R-3m, lies 66 meV per atom below the crystal."]}, "run_times": {"this_property": ["Our DFT code, r²SCAN+rVV10 single point with Bader charges (2 atoms, 3,564 k-points): 8 s on 16 vCPUs (AMD EPYC)."]}}